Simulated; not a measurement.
{"material": "amorphous Hf₃₅Al₂₃Si₂₂Zr₂₀ oxide", "family": "amorphous high-κ oxides", "design": {"base": "Hf", "second": "Si", "second_percent": 22, "third": "Al", "third_percent": 23, "fourth": "Zr", "fourth_percent": 20, "nitrogen": 0}, "nominal_atomic_percent": {"Al": 7.97, "Hf": 12.13, "O": 65.34, "Si": 7.63, "Zr": 6.93}, "method": "One cell of this glass, which learned potentials quenched from the melt and DFT then relaxed. One cell's values scatter about the glass's. Springs kept the hot anions from pairing. So fast a quench leaves more disorder than a real glass has, and the composition may really crystallise or unmix. VASP then calculated the cells in r²SCAN+rVV10 at one k-point, without spin. A cell counts as relaxed if no force is over 0.15 eV/Å. A learned potential proposes how the ions follow a strain or a field, and directions in which it slides are pinned. That can leave one cell's modulus a fifth too high. The moduli are Voigt's averages, an upper bound. Neighbours are counted within 1.32 times the cation's usual distance to its three nearest anions, and their means are over the cations. The mean bond length averages each kind of bond's median. The formation energy is from the elements' crystals and molecules, whose runs had their own cutoff and k-meshes, with no correction. The electrons' responses are plain r²SCAN's. The spectrum is of independent electrons on a finer mesh, with the empty bands raised by HSE06's shift. Tauc's line is fitted where α is 30,000 to 200,000 per cm, and no gap is given where it ends well below the cells' lowest transitions. The index is at 633 nm, from ε∞ in a finite field, with that spectrum's dispersion.", "check_against_measurements": {"summary": "Against measurements on dense films and bulk glasses of oxides and oxynitrides, this method's mean error, and its root-mean-square error in a change, were: density 1% low and 5% (45 cases); Young's modulus 18% low and 21% (29 cases); index 1% high and 3% (34 cases); dielectric constant κ 3% low and 37% (76 cases); Tauc gap 13% low and 23% (31 cases, and 1 with no value). Over amorphous materials of all sorts, they were 1% high and 2% for 50 bond lengths, and 1% high and 13% for 53 coordination numbers. No formation energy or thermal conductivity was compared.", "properties": {"density": {"bar": "met", "least_change_taken_as_resolved": "12%"}, "Young's modulus": {"bar": "missed, with an error in a change of 21% (23% among films), against a bar of 11% and 64% for predicting no change", "least_change_taken_as_resolved": "26%"}, "refractive index": {"bar": "missed, with an error in a change of 4.1% among films, against a bar of 3.5% and 19% for predicting no change", "least_change_taken_as_resolved": "7%"}, "dielectric constant κ": {"bar": "missed, with an error in a change of 37% (45% among films), against a bar of 15% and 90% for predicting no change", "least_change_taken_as_resolved": "57%"}, "Tauc gap": {"bar": "missed, with an error in a change of 23%, against a bar of 9% and 39% for predicting no change", "least_change_taken_as_resolved": "26%"}, "mean bond length": {"bar": "missed, with an error in a change of 2.7% among films, against a bar of 2% and 22% for predicting no change", "least_change_taken_as_resolved": "4%"}, "mean coordination number": {"bar": "missed, with an error in a change of 13% (15% among films), against a bar of 10% and 69% for predicting no change", "least_change_taken_as_resolved": "17%"}}}, "atoms_in_the_cell": {"Al": 8, "Hf": 12, "O": 66, "Si": 8, "Zr": 7}, "density_g_per_cm3": 5.803, "youngs_modulus_gpa": 114.693, "mean_coordination": 5.514, "mean_bond_length_angstrom": 1.981, "formation_energy_ev_per_atom": -3.383, "bulk_modulus_gpa": 113.546, "shear_modulus_gpa": 43.064, "failures": [], "structure_from_the_learned_potential": {"cubic_cell_side_angstrom": 10.684, "positions_angstrom": {"Al": [[3.401, 8.449, 1.348], [6.018, 7.472, 3.285], [8.135, 10.527, 2.426], [10.365, 4.929, 7.68], [8.251, 8.866, 5.045], [5.914, 1.879, 1.199], [8.816, 8.1, 7.631], [2.695, 4.687, 7.409]], "Hf": [[5.272, 4.463, 3.144], [9.034, 6.583, 2.272], [0.419, 10.635, 1.901], [10.446, 1.072, 9.585], [8.485, 6.331, 9.851], [2.323, 5.711, 2.081], [6.202, 8.673, 0.084], [3.739, 9.867, 8.648], [5.804, 5.212, 0.31], [4.82, 2.67, 6.26], [7.729, 3.035, 8.625], [1.786, 3.059, 3.946]], "O": [[3.269, 4.034, 3.046], [2.38, 7.174, 0.564], [0.351, 1.684, 0.761], [4.523, 8.964, 7.175], [6.661, 0.906, 2.396], [6.003, 9.874, 9.143], [2.482, 7.691, 2.955], [10.569, 3.22, 2.881], [4.266, 5.624, 1.523], [4.483, 1.119, 8.997], [10.117, 5.689, 6.087], [5.647, 6.836, 6.616], [4.096, 1.577, 1.037], [7.74, 10.293, 4.18], [1.339, 5.106, 4.24], [5.337, 2.629, 4.281], [10.336, 10.023, 10.612], [6.566, 3.555, 6.956], [1.786, 8.227, 5.586], [6.232, 6.874, 9.961], [0.335, 5.598, 1.798], [4.562, 4.122, 9.914], [0.02, 7.31, 3.876], [7.244, 1.181, 8.025], [0.959, 9.79, 3.652], [10.105, 7.483, 0.248], [8.448, 6.344, 7.831], [10.425, 5.322, 9.424], [9.358, 2.698, 9.853], [9.19, 5.282, 3.924], [9.141, 3.664, 7.338], [6.078, 3.538, 1.588], [5.312, 0.805, 6.167], [5.203, 8.361, 1.938], [2.311, 6.013, 8.408], [2.832, 2.374, 5.471], [2.454, 10.081, 1.38], [8.431, 2.779, 4.607], [1.097, 3.974, 7.144], [7.768, 10.038, 0.675], [9.648, 8.846, 6.116], [5.6, 8.839, 4.74], [3.938, 4.858, 6.119], [6.585, 1.767, 10.288], [0.249, 2.019, 5.054], [4.164, 9.001, 10.481], [3.36, 3.082, 7.86], [1.988, 1.467, 2.704], [7.901, 7.65, 0.944], [6.339, 4.975, 4.936], [10.572, 7.875, 8.164], [9.519, 9.239, 2.059], [1.927, 4.03, 0.486], [8.387, 8.517, 9.407], [9.504, 0.957, 2.893], [1.509, 1.91, 9.118], [2.455, 0.091, 7.173], [7.311, 8.75, 6.644], [7.281, 4.61, 9.675], [4.167, 0.055, 3.247], [8.798, 5.074, 0.932], [1.983, 8.892, 8.842], [4.67, 6.436, 4.098], [7.795, 7.652, 3.817], [6.618, 5.937, 2.358], [10.617, 0.488, 7.612]], "Si": [[9.086, 8.893, 0.338], [6.113, 0.775, 9.076], [3.243, 0.647, 2.118], [9.762, 2.213, 3.903], [1.394, 8.308, 4.03], [5.738, 8.437, 6.322], [10.611, 5.816, 4.567], [5.071, 5.842, 5.549]], "Zr": [[5.801, 0.399, 4.298], [0.873, 9.28, 7.052], [3.207, 2.8, 10.018], [1.186, 7.103, 9.602], [1.487, 1.849, 6.995], [8.155, 4.409, 5.699], [10.534, 3.852, 0.751]]}}, "structure_relaxed_by_dft": {"cubic_cell_side_angstrom": 10.696, "positions_angstrom": {"Al": [[3.407, 8.458, 1.347], [6.021, 7.48, 3.289], [8.145, 10.551, 2.433], [10.398, 4.924, 7.687], [8.261, 8.883, 5.047], [5.917, 1.876, 1.197], [8.818, 8.124, 7.638], [2.704, 4.691, 7.423]], "Hf": [[5.281, 4.457, 3.151], [9.032, 6.584, 2.271], [0.413, 10.651, 1.898], [10.462, 1.075, 9.6], [8.486, 6.341, 9.845], [2.329, 5.712, 2.08], [6.211, 8.686, 0.082], [3.745, 9.878, 8.651], [5.818, 5.206, 0.319], [4.822, 2.671, 6.277], [7.738, 3.043, 8.631], [1.795, 3.062, 3.947]], "O": [[3.279, 4.025, 3.052], [2.391, 7.175, 0.563], [0.336, 1.686, 0.763], [4.521, 8.965, 7.173], [6.665, 0.906, 2.398], [6.008, 9.878, 9.139], [2.486, 7.707, 2.952], [10.584, 3.232, 2.89], [4.276, 5.622, 1.53], [4.494, 1.118, 9.005], [10.163, 5.706, 6.105], [5.661, 6.844, 6.618], [4.106, 1.568, 1.038], [7.751, 10.31, 4.185], [1.349, 5.113, 4.24], [5.345, 2.626, 4.293], [10.349, 10.031, 10.621], [6.565, 3.557, 6.979], [1.779, 8.233, 5.597], [6.243, 6.878, 9.99], [0.333, 5.607, 1.8], [4.575, 4.103, 9.948], [0.028, 7.322, 3.877], [7.278, 1.172, 8.039], [0.967, 9.81, 3.648], [10.108, 7.486, 0.253], [8.44, 6.369, 7.825], [10.43, 5.345, 9.422], [9.391, 2.719, 9.832], [9.205, 5.302, 3.94], [9.143, 3.696, 7.345], [6.094, 3.535, 1.598], [5.325, 0.805, 6.185], [5.208, 8.365, 1.935], [2.309, 6.009, 8.433], [2.835, 2.374, 5.479], [2.453, 10.091, 1.374], [8.441, 2.804, 4.623], [1.108, 3.966, 7.163], [7.773, 10.059, 0.678], [9.659, 8.864, 6.122], [5.612, 8.844, 4.737], [3.939, 4.862, 6.134], [6.592, 1.765, 10.298], [0.248, 2.022, 5.065], [4.172, 9.02, 10.493], [3.375, 3.091, 7.879], [1.986, 1.47, 2.698], [7.906, 7.668, 0.95], [6.335, 4.971, 4.949], [10.566, 7.903, 8.191], [9.527, 9.262, 2.065], [1.922, 4.032, 0.488], [8.384, 8.527, 9.422], [9.519, 0.966, 2.904], [1.526, 1.886, 9.13], [2.457, 0.084, 7.177], [7.318, 8.762, 6.646], [7.297, 4.617, 9.686], [4.17, 0.054, 3.256], [8.799, 5.084, 0.923], [1.988, 8.898, 8.849], [4.672, 6.439, 4.099], [7.801, 7.662, 3.823], [6.63, 5.94, 2.365], [10.627, 0.49, 7.625]], "Si": [[9.094, 8.904, 0.342], [6.131, 0.768, 9.079], [3.244, 0.642, 2.122], [9.772, 2.228, 3.916], [1.401, 8.324, 4.033], [5.743, 8.447, 6.323], [10.636, 5.832, 4.576], [5.068, 5.849, 5.558]], "Zr": [[5.808, 0.412, 4.306], [0.867, 9.292, 7.066], [3.209, 2.786, 10.032], [1.182, 7.114, 9.619], [1.486, 1.842, 6.995], [8.162, 4.447, 5.711], [10.542, 3.866, 0.757]]}}, "run_times": ["melt and quench on the learned potential PET-MAD-S 1.6 (with VASP's single points, to correct its pressure), 6 runs (98 to 101 atoms): 3,477 to 7,669 s each on 4 vCPUs (AMD EPYC, Intel Xeon).", "r²SCAN+rVV10 relaxation in VASP, 6 runs (98 to 101 atoms): 256 to 394 s each on 16 vCPUs (AMD EPYC, Intel Xeon).", "r²SCAN response to a field in VASP, 4 runs (98 to 101 atoms): 1,532 to 3,021 s each on 16 vCPUs (AMD EPYC, Intel Xeon).", "r²SCAN+rVV10 force constants in VASP, 4 runs (98 to 101 atoms): 469 to 709 s each on 16 vCPUs (AMD EPYC, Intel Xeon).", "r²SCAN+rVV10 elastic constants in VASP, 5 runs (101 atoms): 713 to 1,086 s each on 16 vCPUs (AMD EPYC, Intel Xeon).", "HSE06 levels in VASP, 4 runs (98 to 101 atoms): 224 to 247 s each on 16 vCPUs (AMD EPYC, Intel Xeon).", "r²SCAN optical spectrum in VASP, 4 runs (98 to 101 atoms): 570 to 1,079 s each on 16 vCPUs (AMD EPYC).", "r²SCAN response to a field in VASP (again, by damped steps, as the Born charges had missed their sum rule) (98 atoms): 2,426 s on 16 vCPUs (AMD EPYC).", "r²SCAN+rVV10 elastic constants in VASP, with no result: 1,171 s on 16 vCPUs (AMD EPYC)."]}